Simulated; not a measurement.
{"formula": "SnP3", "space_group": "R-3m", "property": "Seebeck coefficient against doping and temperature", "of": {"carriers": "holes"}, "method": {"name": "Boltzmann equation at a constant relaxation time, on HSE06's bands with spin–orbit coupling, as our own script fitted them to its levels and r²SCAN's", "program": "The DFT code and BoltzTraP2 26.3.1", "known_error": "In our tests on five undoped semimetals at 300 K, it had the wrong sign in two, and missed the measured coefficients by 8 to 79 μV/K, while it gave another, Fe₂VAl, a false gap of about 1 eV. In later tests with the DFT code on ScAs and WSi₂, whose bands overlap by over 1 eV, it had the right signs, and missed their small coefficients by up to 7 μV/K. Our only test on a doped crystal whose bands overlap by over 0.1 eV in r²SCAN was Cu₃SbSe₄, which is really a semiconductor, and there it missed measured coefficients by up to 370 μV/K."}, "notes": ["Each mass is that of one parabolic band with as many holes and the same conductivity or Seebeck coefficient. Those are of the holes alone, and count the undoped crystal's own among them.", "The values without an axis are for grains of all orientations side by side.", "While one sign of carrier conducts, the coefficient depends on how the relaxation time changes with energy, and not on its length. The second set of values has scattering in proportion to the density of states, which in doped crystals missed measurements by more, nearly always falling short, and sometimes had the wrong sign. Among undoped semimetals it had the measured sign in CoSi, NbP, NbAs, TaAs and ScAs, but on r²SCAN's bands not in Fe₂VAl.", "Doping only moves the Fermi level in the static crystal's bands, which is crude at 10²¹ per cm³. Phonon drag and polarons are left out, and whether the crystal can be so doped or so heated isn't calculated."], "caution": "Some of these results are doubtful; see the notes after them.", "values": {"net_doping_per_cm3": [1e+18, 1e+19, 1e+20, 1e+21], "seebeck_coefficient_microvolt_per_K": {"300 K": [2, 2, 2, 2], "600 K": [5, 5, 5, 3], "900 K": [7, 7, 7, 5]}, "seebeck_coefficient_with_scattering_by_density_of_states_microvolt_per_K": {"300 K": [5, 5, 5, 4], "600 K": [10, 10, 10, 8], "900 K": [12, 12, 12, 11]}, "seebeck_coefficient_by_axis_microvolt_per_K": {"a": {"300 K": [4, 4, 4, 3], "600 K": [7, 7, 7, 5], "900 K": [10, 10, 10, 8]}, "c": {"300 K": [1, 1, 1, 1], "600 K": [3, 3, 2, 1], "900 K": [4, 4, 4, 2]}}, "conductivity_over_relaxation_time_1e18_per_ohm_m_s": {"300 K": [300, 300, 300, 310], "600 K": [300, 300, 300, 310], "900 K": [300, 300, 300, 310]}, "conductivity_over_relaxation_time_by_axis_1e18_per_ohm_m_s": {"a": {"300 K": [230, 230, 230, 240], "600 K": [230, 230, 230, 240], "900 K": [230, 230, 230, 240]}, "c": {"300 K": [450, 450, 450, 460], "600 K": [450, 450, 450, 450], "900 K": [450, 450, 450, 450]}}, "undoped_seebeck_coefficient_microvolt_per_K": {"300 K": 2, "600 K": 5, "900 K": 7}, "undoped_seebeck_coefficient_with_scattering_by_density_of_states_microvolt_per_K": {"300 K": 5, "600 K": 10, "900 K": 12}, "undoped_seebeck_coefficient_by_axis_microvolt_per_K": {"a": {"300 K": 4, "600 K": 7, "900 K": 10}, "c": {"300 K": 1, "600 K": 3, "900 K": 4}}, "undoped_conductivity_over_relaxation_time_1e18_per_ohm_m_s": {"300 K": 300, "600 K": 300, "900 K": 300}, "undoped_conductivity_over_relaxation_time_by_axis_1e18_per_ohm_m_s": {"a": {"300 K": 230, "600 K": 230, "900 K": 230}, "c": {"300 K": 450, "600 K": 450, "900 K": 450}}, "undoped_carriers_of_each_sign_per_cm3": {"300 K": 2.7e+21, "600 K": 2.7e+21, "900 K": 2.7e+21}, "fermi_level_below_the_valence_band_top_eV": {"300 K": [0.74, 0.74, 0.75, 0.86], "600 K": [0.74, 0.75, 0.76, 0.86], "900 K": [0.75, 0.75, 0.76, 0.86]}, "conductivity_mass_in_electron_masses": {"300 K": [0.62, 0.62, 0.63, 0.67], "600 K": [0.63, 0.63, 0.63, 0.67], "900 K": [0.64, 0.64, 0.64, 0.68]}, "seebeck_mass_in_electron_masses": {"300 K": [0.72, 0.72, 0.71, 0.6], "600 K": [0.73, 0.73, 0.71, 0.61], "900 K": [0.72, 0.72, 0.71, 0.61]}, "highest_power_factor_over_relaxation_time_1e10_W_per_m_K2_s": {"300 K": 0.18, "600 K": 0.76, "900 K": 1.6}, "doping_at_that_power_factor_per_cm3": {"300 K": 1e+17, "600 K": 1e+17, "900 K": 1e+17}, "seebeck_coefficient_at_that_power_factor_microvolt_per_K": {"300 K": 2, "600 K": 5, "900 K": 7}, "overlap_of_these_bands_eV": 2.82}, "structure": {"cell": {"a": 7.401, "c": 10.769}, "sites": [["Sn", "6c", 0, 0, 0.2456], ["P", "18h", 0.1532, 0.8468, 0.5481]], "relaxed_in": "r²SCAN", "starting_structure": "a measured one from the Crystallography Open Database"}, "ground_state": {"method": "r²SCAN", "program": "dft", "energy_above_hull_meV_per_atom": 4, "magnetic_order": "none"}, "notes_on_the_results": {"notes": ["The bands are r²SCAN's, corrected by a fit to HSE06's own levels at 47 k-points. Near the edges the fit misses a point that is left out of it by about 6 meV, on average.", "The bands have an overlap of 2.82 eV, against an overlap of 2.49 eV in r²SCAN with spin–orbit coupling. A narrow gap or an overlap can change much with the method, and these results with it.", "Within 0.3 eV of their top, the valence bands have maxima at a point near k = (0.1, 0.79, 0.51) (one valley) and at the zone-boundary point k = (0, 0, 1.5) (one valley, 0.06 eV lower). Here k is in the reciprocal axes of the conventional cell. Valleys with a barrier of under 15 meV between them count as one.", "BoltzTraP2 interpolated the bands from 735 k-points that symmetry leaves distinct, and misses further points in and around the overlap by about 6 meV.", "If the real crystal has a gap, even HSE06 may leave it too narrow or closed, since the structure was relaxed without one, which can move the bonds that set it.", "The undoped crystal's own electrons and holes change the coefficient by 10 μV/K or more up to 10²¹ per cm³ at 300 K, up to 10²¹ at 600 K and up to 10²¹ at 900 K, and the second set's often at heavier doping and lower temperature too. Those values hang on the overlap, and on giving electrons and holes the same relaxation time.", "The undoped values hang on the overlap, and the coefficient above all on the assumption that electrons and holes have the same relaxation time.", "The highest power factor is sought among the dopings of 10¹⁷ to 10²¹ per cm³ that give the coefficient the carriers' own sign, and leave the Fermi level within 0.5 eV of the overlap. At 300, 600 and 900 K it is still rising at one of those limits. At 300, 600 and 900 K its coefficient is under 100 μV/K in size, so the carriers' own conduction of heat would leave a poor thermoelectric."]}, "run_times": {"this_property": ["r²SCAN+SOC single point with band energies, 10 runs (8 atoms, 400 k-points): from 11 s (bands at 9 k-points) to 32 s (bands at 133 k-points) on 16 vCPUs (AMD EPYC), summing to 3.4 min.", "Gaussian-process model of a hybrid's correction to the bands, 3 runs: 1 s each on 4 vCPUs (Intel Xeon), summing to 3 s.", "HSE06+SOC single point with band energies, 2 runs (8 atoms, 50 k-points, light settings): 5.9 min (bands at 16 k-points) and 7.9 min (bands at 21 k-points) on 16 vCPUs (AMD EPYC).", "BoltzTraP2, band interpolation and Boltzmann transport (8 atoms, 14 bands, 735 irreducible k-points): 31 s on 4 vCPUs (AMD EPYC).", "BoltzTraP2, band interpolation and search for valleys (8 atoms, 14 bands, 735 irreducible k-points): 24 s on 4 vCPUs (AMD EPYC).", "Together these used 4.6 vCPU-hours."]}}